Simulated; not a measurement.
{"formula": "Al4GeO8", "space_group": "C2/m", "property": "point defect", "of": {"defect": "interstitial Al"}, "method": {"name": "HSE06 supercell at one k-point, with the atoms held where r²SCAN left them after a search in PBEsol, and corrected for its size", "program": "VASP 6.6.1, with our DFT code for the band gap and the permittivities, and pydefect 0.10.1 for the correction"}, "notes": ["Charges from +3 to −1 were calculated, in a supercell of 104 atoms whose images lie 10.8 Å apart. There, at one mean-value k-point, away from Γ, VASP relaxed twelve defect structures with PBEsol, and then, with r²SCAN, the best at each charge that the defect held. A relaxation stops, often at its first step in the second functional, once it is predicted to gain under 4 meV more in the first or 8 meV in the second, and that gain is counted. One that runs out of steps may have up to 50 meV left. The size correction (after Kumagai and Oba) uses a static permittivity of 7.5 to 9.0 by axis.", "Each charge's spin was chosen at a k-point that splits degenerate levels, and in PBEsol unless another came close there, so a higher one may be the true one. Only its likeliest places were calculated, so a lower one may have been missed. Only the nearest neighbours are listed, so longer bonds may be left out.", "The remaining notes are on the crystal's structure and ground state.", "The gap in r²SCAN is typically 20 to 30% too narrow, by our tests."], "caution": "Some of these results are doubtful; see the notes after them.", "values": {"host_band_gap_eV": 5.95, "stable_charges": null, "transition_levels": [{"charges": "+3/0", "above_valence_band_eV": null, "below_conduction_band_eV": null}, {"charges": "0/-1", "above_valence_band_eV": 5.37, "below_conduction_band_eV": 0.57}]}, "structure": {"cell": {"a": 11.731, "b": 2.911, "c": 9.144, "beta": 124.61}, "sites": [["Al", "4i", 0.2396, 0, 0.6357], ["Al", "4i", 0.4622, 0, 0.2856], ["Ge", "2a", 0, 0, 0], ["O", "4i", 0.1072, 0, 0.69], ["O", "4i", 0.1651, 0, 0.2205], ["O", "4i", 0.3557, 0, 0.5403], ["O", "4i", 0.4386, 0, 0.0773]], "relaxed_in": "r²SCAN", "starting_structure": "a calculated one, made by putting other elements into a structure from the Materials Project or the Crystallography Open Database and relaxing it with the learned potential PET-OMat"}, "ground_state": {"method": "r²SCAN", "program": "our DFT code", "energy_above_hull_meV_per_atom": 16, "magnetic_order": "none"}, "notes_on_the_results": {"notes": ["VASP then ran HSE06 on five of the defect's structures and on the perfect cell, with the atoms held. Those are the states that were stable in r²SCAN or might become so, and the hybrid hasn't tested any other charge. The valence-band top is the perfect cell's highest level, moved by r²SCAN's step from its k-point to the true top, and the gap of 5.9 eV is HSE06's by our DFT code.", "The study in r²SCAN has these doubts. The closed shell at a charge of +1 came out unstable beside a stable open one, from whose structure it wasn't started. So a lower form or spin of it may have been missed, and its energy and levels aren't settled. The hybrid ran only on its structures, so a level beside a charge of +1 isn't settled here either.", "As the Fermi level rises through the gap, the defect's charge seems to go from +3 to 0, then −1. (+3/0) isn't settled, and came out 4.10 eV above the valence-band top and 1.85 eV below the conduction-band bottom. It takes more than one electron at once (negative U), and there the charge +2 lies 0.26 eV higher and +1 lies 0.36 eV higher. (0/−1) lies 5.37 eV above the valence-band top and 0.57 eV below the conduction-band bottom.", "Counting from the valence-band top, the study from r²SCAN's energies, in the same gap, has (+3/0) at 4.14 eV; (0/−1) at 5.52 eV. Not all of that study's levels are settled.", "At a charge of +3, it has 4 O at 1.79 to 1.86 Å, and 2 Al atoms have moved 1.7 Å away from it. At a charge of 0, with one unpaired electron and 48% of the atoms' spin on one Al, it has 3 O at 1.75 to 1.83 Å, and one Ge atom has moved 1.0 Å away from it. At a charge of −1, it has 3 O at 1.81 to 1.90 Å, and one Ge atom has moved 1.0 Å away from it.", "In the study in r²SCAN, the last electron at a charge of −1 is bound hardly more deeply, if at all, than one that traps itself in the perfect crystal, which gains perhaps 0.29 eV with its self-interaction avoided. So it may belong or pass to the host, and that charge may not be stable. HSE06 often makes so wide a gap too narrow, by a few tenths of an eV or, in the widest, by over 2 eV, so levels may lie further from one edge or both than is given, and one just inside the true gap may be missed."], "on_the_method": {"known_error": "This sort of defect wasn't checked systematically, but donors' levels deeper than 0.1 eV were 0.3 eV from measured ones on average, and anion vacancies' 0.5 eV."}}, "run_times": {"this_property": ["Our DFT code, r²SCAN single point (13 atoms, 80 k-points): 5 s on 4 vCPUs (Intel Xeon).", "Our DFT code, HSE06 single point with band energies (13 atoms, 48 k-points, bands at 1 k-point): 23 s on 16 vCPUs (Intel Xeon).", "Our DFT code, r²SCAN single point with band energies (13 atoms, 144 k-points, bands at 4 k-points): 9 s on 4 vCPUs (Intel Xeon Platinum 8488C).", "Our DFT code, r²SCAN DFPT Γ-point phonons, permittivity and Born charges with their ground state (13 atoms, 80 k-points, further k-points of its own for the field's response): 13 s on 16 vCPUs (AMD EPYC).", "pydefect, finite-size charge corrections, 18 runs: 2 to 3 s each on 4 vCPUs, summing to 38 s.", "Its runs, timed or not, include those on the perfect crystal, and the semilocal search for the defect's structures."]}}